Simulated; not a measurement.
{"formula": "Ba2ZnSc(BO3)3", "space_group": "P-1", "property": "band gap", "method": {"name": "HSE06, without phonons or spin–orbit coupling, but for the values that name the coupling", "program": "dft"}, "notes": ["Coordinates of k are in the reciprocal axes of the conventional cell."], "structure": {"cell": {"a": 6.434, "b": 8.354, "c": 9.123, "alpha": 112.25, "beta": 103.51, "gamma": 102.35}, "sites": [["Ba", "2i", 0.0511, 0.3689, 0.2645], ["Ba", "2i", 0.2411, 0.9076, 0.2971], ["Zn", "2i", 0.4047, 0.2171, 0.0263], ["Sc", "2i", 0.3172, 0.3277, 0.6549], ["B", "2i", 0.1672, 0.9683, 0.6762], ["B", "2i", 0.2763, 0.521, 0.9852], ["B", "2i", 0.4477, 0.6885, 0.62], ["O", "2i", 0.0137, 0.1767, 0.4548], ["O", "2i", 0.1426, 0.3802, 0.8277], ["O", "2i", 0.1705, 0.0058, 0.8376], ["O", "2i", 0.2776, 0.548, 0.6088], ["O", "2i", 0.3091, 0.6998, 0.0104], ["O", "2i", 0.3273, 0.0759, 0.6454], ["O", "2i", 0.3716, 0.4823, 0.1155], ["O", "2i", 0.3857, 0.1902, 0.2266], ["O", "2i", 0.4559, 0.7055, 0.4767]], "relaxed_in": "r²SCAN", "starting_structure": "a calculated one from the Open Quantum Materials Database"}, "values": {"band_gap_eV": 6.0, "gap_type": "indirect", "valence_top_at": "zone-boundary point k = (0, 0, 0.5)", "conduction_bottom_at": "Γ", "least_direct_gap_eV": 6.04, "least_direct_gap_at": "Γ", "band_gap_with_spin_orbit_eV": 6.0}, "ground_state": {"method": "r²SCAN", "program": "dft", "energy_above_hull_meV_per_atom": 0, "band_gap_eV": 4.8, "magnetic_order": "none"}, "notes_on_the_results": {"notes": ["Spin–orbit coupling doesn't change the gap in r²SCAN on this structure, and so is taken not to change HSE06's."], "on_the_method": {"known_error": "In our tests on crystals other than halides to which it gave 4 to 6 eV, HSE06 missed 14 measured band gaps by 0.4 eV on average, nearly always too narrow, and 28 edges of absorption by as much, either way."}}, "run_times": {"this_property": ["HSE06 single point with band energies (32 atoms, 12 k-points, bands at 5 k-points): 42 s on 16 vCPUs (AMD EPYC).", "r²SCAN+SOC single point with band energies (32 atoms, 36 k-points, with a search for the band edges over many further k-points): 47 s on 16 vCPUs (AMD EPYC).", "Together these used 24 vCPU-minutes.", "Of these, the runs added for a study of the band edges with spin–orbit coupling (methods run: r²SCAN+SOC) used 13 vCPU-minutes.", "A calculation may also rest on runs that weren't added for it."]}}